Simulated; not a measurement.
{"molecule": "NbFCl", "what": "How chlorofluoroniobium ionises, takes up an electron and breaks into ions, in the gas", "formula": "ClFNb", "about": "Each species is calculated as one molecule in vacuum, in its lowest form found. Molecules are chosen to fill series, and some have never been made.", "series": ["The ions of MFCl, in the gas", "The ions of NbFₙCl, in the gas", "The ions of NbF₂₋ₙClₙ, in the gas", "The ions of NbFClₙ, in the gas", "Ions by the loss of F from MFCl, in the gas", "Ions by the loss of F from NbFₙCl, in the gas", "Ions by the loss of F from NbFClₙ, in the gas", "Ions by the loss of Cl from MFCl, in the gas", "Ions by the loss of Cl from NbFₙCl, in the gas", "Ions by the loss of Cl from NbFClₙ, in the gas"], "method": {"program": "PySCF 2.15.1, with density fitting. Our own code converges most of its orbitals, by direct minimisation, moves the atoms, and does some of its sums in a faster order.", "structures": "Relaxed in ωB97X-D3(BJ) and def2-TZVP (def2-SVP on C and H past 12 atoms), with core potentials beyond Kr, and with diffuse s and p functions for an anion. Differences of its forces gave the harmonic vibrations. Hirshfeld's charges and spins rest on spherical, spin-restricted Hartree–Fock atoms in their ground configurations, with fractional fillings.", "search": "A neutral's shapes, conformers and spins were searched with the learned potential OrbMol-v2, and then with DFT. Each ion was relaxed in its likely spins, first in def2-SVP, from the neutral's structure, from forms that the potential proposed and, with up to 8 atoms, from stretched and bent ones. It's the lowest form that any start reached, even if its bonds changed. Other isomers weren't searched for, and may lie lower.", "energies": "Differences of single points on those structures, with all electrons and scalar relativity (X2C), in x2c-TZVPPall with diffuse s, p and d functions (on H, x2c-TZVPall with a diffuse s). Each electronic state is the lowest found in ωB97X-D3(BJ), and the other methods start from it. Open shells are unrestricted, and so is a singlet where that was found to lower it. The main method is ωB97M-V, whose VV10 term is added after convergence, and B2GP-PLYP is a double hybrid. Each species has the spin that is lowest in ωB97M-V, unless all three other functionals put another lower. PBE0, and r²SCAN more so, tend to spread a hole or an extra electron too widely, which makes such ions too stable. An anion counts only if it holds its electron, in ωB97M-V and at its own structure, since the energy of one that doesn't depends on the basis.", "CCSD(T)": "On BHandHLYP's determinant of the same state, in x2c-QZVPPall with diffuse s to f functions (on H, x2c-TZVPPall with diffuse s and p). The empty orbitals are cut to the natural ones with fillings over about 10⁻⁴, and MP2 adds the rest. The valence is correlated, with the outer core of groups 1 to 12 and the filled d shell of groups 13 and 14. It isn't extrapolated to a complete basis.", "shared_terms": "Every method's value includes the same spin–orbit shift, from two-component X2C with Boettger's screening, in a split-valence basis, with 30% exact and 70% non-collinear Slater exchange, whose spin part is scaled where a transition metal's spin would otherwise change. In tests that scaling itself lowered a state by up to 0.14 eV (2% of an ionisation energy), and which states had it isn't recorded. The shift can also miss much of a degenerate level's lowering, which matters most in small radicals of heavy metals. Adiabatic values and thresholds are for 0 K, with the same unscaled zero-point energies. Vertical ones have none. An affinity is positive where the anion lies below the neutral.", "neutrals_whose_search_was_refined_in_PBE0-D3(BJ)_in_dft": ["NbCl", "NbF"]}, "checks_against_measurements": ["On 24 measured vertical ionisation energies of transition metals' compounds (d⁰ and d¹⁰ halides and oxides, metallocenes and two carbonyls), ωB97M-V is off by a mean of 0.22 eV (2.3%), which passes the limit of 5% that was set beforehand, as do its trends. It had no case like this one, so this counts as unchecked.", "On 23 measured adiabatic ionisation energies of transition metals' compounds (small oxides, carbonyls, Cp compounds and three monofluorides), ωB97M-V is off by a mean of 0.22 eV (2.9%), which passes the limit of 5% that was set beforehand, as do its trends. It had no case like this one, so this counts as unchecked.", "On 36 measured adiabatic electron affinities of transition metals' compounds (mostly oxides and carbonyls, with only two halides), ωB97M-V is off by a mean of 0.20 eV (9.8%), which passes the limit of 12% that was set beforehand, as do its trends. It had no case like this one, so this counts as unchecked.", "On 14 measured vertical detachment energies (two thirds of them of metal halides' closed-shell anions), ωB97M-V is off by a mean of 0.13 eV (2.7%), but that is too few to judge. It gave no value for 1 more. Its mean signed error is -2.0%, and its largest is 0.22 eV. Its differences between related molecules are 17% off, and 5 of the 5 that are clearly not zero have the right sign. The other methods' mean errors are PBE0-D3(BJ) 11.1% on 14, r²SCAN-D4 15.0% on 14, B2GP-PLYP-D3(BJ) 5.4% on 14, CCSD(T) 1.2% on 14.", "On 16 measured thresholds of dissociative ionisation (of halomethanes, three hydrides and three carbonyls), ωB97M-V is off by a mean of 0.25 eV (2.1%), which passes the limit of 3% that was set beforehand, as do its trends. It had no case like this one, so this counts as unchecked.", "Vertical affinities and the other thresholds have no check of their own."], "check_of_the_search": "120 of these molecules, of up to 25 atoms, were drawn at random and calculated again from other starts, with twice the search. Of 63 main-group ones, 59 kept their ionisation energies and adiabatic affinity within 0.05 eV (about 0.5% of an ionisation energy), and in 1 a value changed by over 0.2 eV or only one search found the ion. Of 57 with a transition metal, 54 kept their ionisation energies and adiabatic affinity within 0.05 eV (about 0.5% of an ionisation energy), and in none a value changed by over 0.2 eV or only one search found the ion.", "check_in_a_second_code": "Psi4 1.11 repeated ωB97M-V's single points for 56 small molecules drawn at random, from its own first guess and with no search for the electronic state. Of 99 adiabatic ionisation energies and affinities, 88 agree within 0.02 eV (about 0.2% of an ionisation energy, or 1% of an affinity), and 9 differ by over 0.1 eV. In 8 of those Psi4's total energies are the higher, as they would be if it stopped in a higher state. The median difference is 0.3 meV. ", "doubts": ["Some of these results are doubtful; see the notes after them."], "ionisation": {"vertical_ionisation_energy": {"eV": {"ωB97M-V": 8.11, "PBE0-D3(BJ)": 8.28, "r²SCAN-D4": 8.43, "B2GP-PLYP-D3(BJ)": 8.22, "CCSD(T)": 8.32}, "agreement": "They agree on its sign, and span 0.32 eV (4% of ωB97M-V's).", "of_which_eV": {"spin–orbit": 0.0}}, "adiabatic_ionisation_energy": {"eV": {"ωB97M-V": 7.97, "PBE0-D3(BJ)": 8.09, "r²SCAN-D4": 8.16, "B2GP-PLYP-D3(BJ)": 8.08, "CCSD(T)": 8.17}, "agreement": "They agree on its sign, and span 0.20 eV (3% of ωB97M-V's).", "of_which_eV": {"zero-point": 0.01, "spin–orbit": 0.0}}, "the_ion's_relaxation_from_the_neutral's_structure_in_ωB97M-V_eV": -0.15, "the_orbital_that_is_emptied_in_ωB97M-V": {"percent_on": {"Nb 5s": 48, "Nb 4d": 42, "beyond the free atoms' filled and partly filled shells": 6}, "rms_radius_Å": 1.6, "without_that_electron_it_is_a": "triplet"}}, "attachment": {"vertical_electron_affinity": {"eV": {"ωB97M-V": 1.18, "PBE0-D3(BJ)": 0.89, "r²SCAN-D4": 0.76, "B2GP-PLYP-D3(BJ)": 1.05, "CCSD(T)": 1.16}, "agreement": "They agree on its sign, and span 0.42 eV (36% of ωB97M-V's).", "of_which_eV": {"spin–orbit": 0.0}}, "adiabatic_electron_affinity": {"eV": {"ωB97M-V": 1.26, "PBE0-D3(BJ)": 0.93, "r²SCAN-D4": 0.8, "B2GP-PLYP-D3(BJ)": 1.14, "CCSD(T)": 1.23}, "agreement": "They agree on its sign, and span 0.46 eV (37% of ωB97M-V's).", "of_which_eV": {"zero-point": 0.01, "spin–orbit": 0.0}}, "anion's_vertical_detachment_energy": {"eV": {"ωB97M-V": 1.3, "PBE0-D3(BJ)": 0.99, "r²SCAN-D4": 0.85, "B2GP-PLYP-D3(BJ)": 1.17, "CCSD(T)": 1.26}, "agreement": "They agree on its sign, and span 0.45 eV (35% of ωB97M-V's).", "of_which_eV": {"spin–orbit": 0.0}}, "the_ion's_relaxation_from_the_neutral's_structure_in_ωB97M-V_eV": -0.07, "the_extra_electron's_orbital_in_the_relaxed_anion_in_ωB97M-V": {"percent_on": {"Nb 5s": 68, "Nb 4d": 30}, "rms_radius_Å": 2.2, "without_that_electron_it_is_a": "quartet"}}, "breaking": {"a_threshold_is": "The least energy that an electron has to bring, for two parts at rest in their lowest forms. An ion can appear later than that, since no barrier or rate of breaking is calculated, and attachment happens only at the molecule's resonances, which aren't calculated either. A negative threshold means that the step gives out energy. To break a bond into neutrals or an ion pair, an electron usually has to excite the molecule first, which can take several eV more than the energy given. Only the breaks that are listed were calculated, and another, such as one within a ligand or the loss of H2 or HX, may need less.", "breaks": [{"parts": [{"species": "NbCl", "name": "niobium monochloride", "spins": {"NbCl": "quintet", "NbCl⁺": "quartet", "NbCl⁻": "sextet"}, "in_ωB97M-V_eV": {"adiabatic ionisation energy": 7.17, "adiabatic electron affinity": 1.02}}, {"species": "F", "name": "fluorine atom", "spins": {"F": "doublet", "F⁺": "triplet", "F⁻": "singlet"}, "in_ωB97M-V_eV": {"adiabatic ionisation energy": 17.43, "adiabatic electron affinity": 3.34}}], "thresholds": [{"bond dissociation energy at 0 K": "NbFCl → NbCl + F", "eV": {"ωB97M-V": 6.44, "PBE0-D3(BJ)": 6.28, "r²SCAN-D4": 6.42, "B2GP-PLYP-D3(BJ)": 6.52, "CCSD(T)": 6.57}, "agreement": "They agree on its sign, and span 0.29 eV (5% of ωB97M-V's).", "of_which_eV": {"zero-point": -0.05, "spin–orbit": -0.02}}, {"dissociative ionisation": "e⁻ + NbFCl → NbCl⁺ + F + 2 e⁻", "eV": {"ωB97M-V": 13.6, "PBE0-D3(BJ)": 13.54, "r²SCAN-D4": 13.72, "B2GP-PLYP-D3(BJ)": 13.63, "CCSD(T)": 13.71}, "agreement": "They agree on its sign, and span 0.18 eV (1% of ωB97M-V's).", "of_which_eV": {"zero-point": -0.04, "spin–orbit": -0.01}, "dissociation_energy_of_NbFCl⁺_into_these_in_ωB97M-V_eV": 5.63}, {"dissociative ionisation": "e⁻ + NbFCl → NbCl + F⁺ + 2 e⁻", "eV": {"ωB97M-V": 23.87, "PBE0-D3(BJ)": 23.71, "r²SCAN-D4": 23.94, "B2GP-PLYP-D3(BJ)": 23.89, "CCSD(T)": 23.9}, "agreement": "They agree on its sign, and span 0.23 eV (1% of ωB97M-V's).", "of_which_eV": {"zero-point": -0.05, "spin–orbit": -0.02}, "dissociation_energy_of_NbFCl⁺_into_these_in_ωB97M-V_eV": 15.9}, {"dissociative attachment": "e⁻ + NbFCl → NbCl⁻ + F", "eV": {"ωB97M-V": 5.42, "PBE0-D3(BJ)": 5.18, "r²SCAN-D4": 5.25, "B2GP-PLYP-D3(BJ)": 5.56, "CCSD(T)": 5.5}, "agreement": "They agree on its sign, and span 0.38 eV (7% of ωB97M-V's).", "of_which_eV": {"zero-point": -0.05, "spin–orbit": 0.0}, "dissociation_energy_of_NbFCl⁻_into_these_in_ωB97M-V_eV": 6.68}, {"dissociative attachment": "e⁻ + NbFCl → NbCl + F⁻", "eV": {"ωB97M-V": 3.1, "PBE0-D3(BJ)": 3.06, "r²SCAN-D4": 3.13, "B2GP-PLYP-D3(BJ)": 3.17, "CCSD(T)": 3.23}, "agreement": "They agree on its sign, and span 0.17 eV (5% of ωB97M-V's).", "of_which_eV": {"zero-point": -0.05, "spin–orbit": -0.01}, "dissociation_energy_of_NbFCl⁻_into_these_in_ωB97M-V_eV": 4.36}, {"ion pair": "e⁻ + NbFCl → NbCl⁺ + F⁻ + e⁻", "eV": {"ωB97M-V": 10.27, "PBE0-D3(BJ)": 10.32, "r²SCAN-D4": 10.43, "B2GP-PLYP-D3(BJ)": 10.28, "CCSD(T)": 10.37}, "agreement": "They agree on its sign, and span 0.16 eV (2% of ωB97M-V's).", "of_which_eV": {"zero-point": -0.04, "spin–orbit": -0.01}}]}, {"parts": [{"species": "NbF", "name": "niobium monofluoride", "spins": {"NbF": "quintet", "NbF⁺": "quartet", "NbF⁻": "quartet"}, "in_ωB97M-V_eV": {"adiabatic ionisation energy": 7.2, "adiabatic electron affinity": 0.92}}, {"species": "Cl", "name": "chlorine atom", "spins": {"Cl": "doublet", "Cl⁺": "triplet", "Cl⁻": "singlet"}, "in_ωB97M-V_eV": {"adiabatic ionisation energy": 12.99, "adiabatic electron affinity": 3.59}}], "thresholds": [{"bond dissociation energy at 0 K": "NbFCl → NbF + Cl", "eV": {"ωB97M-V": 5.09, "PBE0-D3(BJ)": 5.05, "r²SCAN-D4": 5.09, "B2GP-PLYP-D3(BJ)": 5.21, "CCSD(T)": 5.19}, "agreement": "They agree on its sign, and span 0.16 eV (3% of ωB97M-V's).", "of_which_eV": {"zero-point": -0.03, "spin–orbit": -0.06}}, {"dissociative ionisation": "e⁻ + NbFCl → NbF⁺ + Cl + 2 e⁻", "eV": {"ωB97M-V": 12.3, "PBE0-D3(BJ)": 12.43, "r²SCAN-D4": 12.5, "B2GP-PLYP-D3(BJ)": 12.49, "CCSD(T)": 12.58}, "agreement": "They agree on its sign, and span 0.28 eV (2% of ωB97M-V's).", "of_which_eV": {"zero-point": -0.03, "spin–orbit": -0.05}, "dissociation_energy_of_NbFCl⁺_into_these_in_ωB97M-V_eV": 4.32}, {"dissociative ionisation": "e⁻ + NbFCl → NbF + Cl⁺ + 2 e⁻", "eV": {"ωB97M-V": 18.08, "PBE0-D3(BJ)": 18.02, "r²SCAN-D4": 18.12, "B2GP-PLYP-D3(BJ)": 18.1, "CCSD(T)": 18.09}, "agreement": "They agree on its sign, and span 0.10 eV (1% of ωB97M-V's).", "of_which_eV": {"zero-point": -0.03, "spin–orbit": -0.03}, "dissociation_energy_of_NbFCl⁺_into_these_in_ωB97M-V_eV": 10.11}, {"dissociative attachment": "e⁻ + NbFCl → NbF⁻ + Cl", "eV": {"ωB97M-V": 4.17, "PBE0-D3(BJ)": 4.32, "r²SCAN-D4": 4.4, "B2GP-PLYP-D3(BJ)": 4.34, "CCSD(T)": 4.14}, "agreement": "They agree on its sign, and span 0.26 eV (6% of ωB97M-V's).", "of_which_eV": {"zero-point": -0.04, "spin–orbit": -0.08}, "dissociation_energy_of_NbFCl⁻_into_these_in_ωB97M-V_eV": 5.43}, {"dissociative attachment": "e⁻ + NbFCl → NbF + Cl⁻", "eV": {"ωB97M-V": 1.51, "PBE0-D3(BJ)": 1.53, "r²SCAN-D4": 1.52, "B2GP-PLYP-D3(BJ)": 1.7, "CCSD(T)": 1.67}, "agreement": "They agree on its sign, and span 0.19 eV (13% of ωB97M-V's).", "of_which_eV": {"zero-point": -0.03, "spin–orbit": -0.02}, "dissociation_energy_of_NbFCl⁻_into_these_in_ωB97M-V_eV": 2.77}, {"ion pair": "e⁻ + NbFCl → NbF⁺ + Cl⁻ + e⁻", "eV": {"ωB97M-V": 8.71, "PBE0-D3(BJ)": 8.91, "r²SCAN-D4": 8.93, "B2GP-PLYP-D3(BJ)": 8.98, "CCSD(T)": 9.06}, "agreement": "They agree on its sign, and span 0.35 eV (4% of ωB97M-V's).", "of_which_eV": {"zero-point": -0.03, "spin–orbit": -0.01}}]}], "notes": ["In ωB97M-V the lowest dissociative ionisation here is e⁻ + NbFCl → NbF⁺ + Cl + 2 e⁻, at 12.30 eV. It's the lowest in the other methods too.", "In ωB97M-V the lowest dissociative attachment here is e⁻ + NbFCl → NbF + Cl⁻, at 1.51 eV. It's the lowest in the other methods too."]}, "structures": [{"species": "NbFCl", "spin": "quartet", "⟨S²⟩_in_ωB97M-V": 3.76, "spins_relaxed": ["doublet", "quartet"], "electronic_energies_of_other_low_spins_over_this_one_eV": {"doublet": {"ωB97M-V": 0.55, "PBE0-D3(BJ)": 0.61, "r²SCAN-D4": 0.51, "B2GP-PLYP-D3(BJ)": 0.57, "note": "This is a mixture of spins (⟨S²⟩ is 1.73 in ωB97M-V), so the pure doublet's gap may differ much."}}, "starts_relaxed": {"by the learned potential": 18, "by DFT": 10}, "in_ωB97X-D3(BJ)": {"parts": [{"part": "Nb", "count": 1, "Hirshfeld_charge_e": 0.54, "Hirshfeld_spin": 2.94}, {"part": "F", "count": 1, "distances_Å": {"Nb–F": 1.881}, "Hirshfeld_charge_e": -0.28, "Hirshfeld_spin": 0.02}, {"part": "Cl", "count": 1, "distances_Å": {"Nb–Cl": 2.303}, "Hirshfeld_charge_e": -0.25, "Hirshfeld_spin": 0.03}], "angles_degrees": {"Cl–Nb–F": [158]}, "zero_point_energy_eV": 0.07, "harmonic_wavenumbers_cm⁻¹": "68 401 656", "atoms_Å": "Nb 0.000 0.000 0.000; F -0.879 -1.643 -0.258; Cl 1.601 1.460 0.779"}}, {"species": "NbFCl⁺", "spin": "triplet", "⟨S²⟩_in_ωB97M-V": 2.0, "spins_relaxed": ["singlet", "triplet"], "electronic_energies_of_other_low_spins_over_this_one_eV": {"singlet": {"ωB97M-V": 0.34, "PBE0-D3(BJ)": 0.29, "r²SCAN-D4": 0.18, "B2GP-PLYP-D3(BJ)": 0.26, "note": "This is a mixture of spins (⟨S²⟩ is 1.00 in ωB97M-V), so the pure singlet's gap may differ much. It's probably about twice as large."}}, "starts_relaxed": {"by the learned potential": 44, "by DFT": 16}, "in_ωB97X-D3(BJ)": {"parts": [{"part": "Nb", "count": 1, "Hirshfeld_charge_e": 1.2, "Hirshfeld_spin": 1.97}, {"part": "F", "count": 1, "distances_Å": {"Nb–F": 1.807}, "Hirshfeld_charge_e": -0.16, "Hirshfeld_spin": 0.01}, {"part": "Cl", "count": 1, "distances_Å": {"Nb–Cl": 2.217}, "Hirshfeld_charge_e": -0.04, "Hirshfeld_spin": 0.03}], "angles_degrees": {"Cl–Nb–F": [136]}, "zero_point_energy_eV": 0.083, "harmonic_wavenumbers_cm⁻¹": "94 483 767", "atoms_Å": "Nb 0.000 0.000 0.000; F -0.651 -1.680 -0.143; Cl 1.778 0.940 0.934"}}, {"species": "NbFCl⁻", "spin": "triplet", "⟨S²⟩_in_ωB97M-V": 2.03, "spins_relaxed": ["singlet", "triplet", "quintet"], "electronic_energies_of_other_low_spins_over_this_one_eV": {"quintet": {"ωB97M-V": 0.34, "PBE0-D3(BJ)": -0.05, "r²SCAN-D4": -0.17, "B2GP-PLYP-D3(BJ)": 0.31}, "singlet": {"ωB97M-V": 0.38, "PBE0-D3(BJ)": 0.22, "r²SCAN-D4": -0.01, "B2GP-PLYP-D3(BJ)": 0.23, "note": "This is a mixture of spins (⟨S²⟩ is 1.00 in ωB97M-V), so the pure singlet's gap may differ much. It's probably about twice as large."}}, "starts_relaxed": {"by the learned potential": 60, "by DFT": 24}, "in_ωB97X-D3(BJ)": {"parts": [{"part": "Nb", "count": 1, "Hirshfeld_charge_e": -0.24, "Hirshfeld_spin": 2.0}, {"part": "F", "count": 1, "distances_Å": {"Nb–F": 1.92}, "Hirshfeld_charge_e": -0.36, "Hirshfeld_spin": 0.0}, {"part": "Cl", "count": 1, "distances_Å": {"Nb–Cl": 2.365}, "Hirshfeld_charge_e": -0.4, "Hirshfeld_spin": 0.01}], "angles_degrees": {"Cl–Nb–F": [180]}, "zero_point_energy_eV": 0.064, "harmonic_wavenumbers_cm⁻¹": "50 53 338 584", "atoms_Å": "Nb 0.000 0.000 0.000; F -1.252 -1.345 -0.560; Cl 1.538 1.659 0.689"}}], "notes_on_the_results": {"doubts": ["The methods disagree on the spin of NbFCl⁻: the quintet is lower in PBE0-D3(BJ) and r²SCAN-D4, by up to 0.17 eV. The relaxed NbFCl⁻ is taken as the triplet in every method.", "The quartet of NbCl⁻ lies too close to its sextet to be sure of its spin.", "In B2GP-PLYP-D3(BJ), NbF⁺ slid away from the electronic state that it started in.", "The methods disagree on the spin of NbF⁻: the sextet is lower in r²SCAN-D4, by up to 0.13 eV. The relaxed NbF⁻ is taken as the quartet in every method."]}, "run_times": ["search over shapes, conformers and spins, with the learned potential OrbMol-v2 (3 atoms): 14 s on 4 vCPUs (AMD EPYC).", "ωB97X-D3(BJ) relaxations of a neutral species, with its vibrations, and its single points in four functionals and with spin–orbit coupling, and its ions at that structure, its Hartree–Fock orbitals and its dipole in small fields, in PySCF, 5 runs (1 to 3 atoms): 14 to 570 s each on 4 vCPUs (AMD EPYC).", "CCSD(T) in a quadruple-zeta basis, in PySCF, 6 runs (3 atoms): 113 to 354 s each on 8 vCPUs (AMD EPYC).", "search over the ions' shapes, conformers and spins, with the learned potential OrbMol-v2 (3 atoms): 28 s on 4 vCPUs (AMD EPYC).", "ωB97X-D3(BJ) relaxations of a cation, with its vibrations, and its single points in four functionals and with spin–orbit coupling, in PySCF, 5 runs (1 to 3 atoms): 10 to 335 s each on 4 vCPUs (AMD EPYC).", "ωB97X-D3(BJ) relaxations of an anion, with its vibrations, and its single points in four functionals and with spin–orbit coupling, in PySCF, 5 runs (1 to 3 atoms): 13 to 681 s each on 4 vCPUs (AMD EPYC).", "CCSD(T) in a quadruple-zeta basis, in PySCF, 12 runs (1 to 2 atoms): 6 to 245 s each on 4 vCPUs (AMD EPYC, Intel Xeon)."]}